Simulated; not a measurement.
{"formula": "SrFeP2O7", "space_group": "P2_1/c", "property": "phonon spectrum", "method": {"name": "harmonic phonons by finite displacements in r²SCAN+U", "program": "The DFT code for the forces and phonopy 4.13 for the interpolation, with our own scripts for the force constants and sums", "known_error": "In our tests of r²SCAN on magnetic insulators, mostly with a U, the highest optical frequency at Γ, without any longitudinal shift, was typically 1% from the measured one and at worst 35% (17 crystals), and the entropy, which lacks the spins' part, up to 22% too low (4)."}, "notes": ["The force constants are from frozen waves at 8 distinct wavevectors, on a superlattice that is at least 10 Å across.", "The LO–TO splitting is from Born charges and ε∞ found by perturbation theory with PBEsol+U, on the crystal as relaxed in PBEsol+U, with a U of 3.5 eV on Fe, so the longitudinal modes and the highest frequency are less sure than the rest.", "The optical frequencies at Γ are without the shift of the longitudinal modes.", "The sums over the modes are given whether or not the crystal survives to each temperature, and leave out anharmonicity, thermal expansion and the spins' part.", "An instability between the calculated wavevectors could be missed, as could a weak one to a uniform strain.", "The Debye temperature is that of a Debye spectrum with the same mean frequency, and can lie far from the usual one, which rests on the sound waves.", "The dispersion's lines are in the reciprocal axes of the conventional cell, and run from Γ up to the wave that doubles the primitive cell. A point with * is interpolated, which is least sure for the lowest branches, and can make a real mode imaginary. At ζ = 0 the longitudinal modes have their shift for that direction. Only the lowest and the highest modes are listed, and … stands for the rest.", "Wavevectors q are in the reciprocal axes of the conventional cell.", "The remaining notes are on the crystal's structure and ground state.", "In our tests on oxides, the gap in r²SCAN with a U missed measured ones by 0.5 eV on average, and was about as often too wide as too narrow.", "r²SCAN+U can choose the wrong magnetic order, or give one to a crystal that really has none."], "values": {"has_imaginary_modes": false, "highest_frequency_cm-1": 1198, "optical_frequencies_at_gamma_cm-1": [57, 79, 89, 91, 94, 95, 103, 105, 106, 108, 109, 114, 118, 120, 120, 128, 130, 131, 133, 138, 145, 147, 152, 152, 155, 161, 162, 166, 166, 167, 171, 178, 178, 179, 190, 194, 200, 203, 205, 208, 217, 225, 230, 230, 231, 246, 253, 265, 270, 276, 281, 287, 291, 298, 300, 300, 304, 330, 331, 339, 348, 356, 360, 366, 372, 373, 377, 387, 391, 425, 425, 444, 446, 487, 487, 489, 491, 506, 518, 522, 523, 532, 535, 539, 540, 544, 548, 550, 568, 575, 581, 584, 584, 618, 623, 632, 634, 739, 741, 758, 760, 929, 931, 941, 950, 993, 995, 997, 1000, 1034, 1034, 1048, 1051, 1054, 1057, 1067, 1078, 1087, 1092, 1096, 1100, 1104, 1118, 1120, 1139, 1140, 1160, 1160, 1162], "highest_longitudinal_frequency_at_gamma_cm-1": 1198, "frequencies_at_zone_boundary_cm-1": {"q = (0, 0, 1/2)": [36, 36, 45, 45, 65, 65, 93, 93, 102, 102, 108, 108, 114, 114, 118, 118, 120, 120, 131, 131, 135, 135, 139, 139, 148, 148, 156, 156, 158, 158, 166, 166, 167, 167, 180, 180, 188, 188, 197, 197, 211, 211, 211, 211, 227, 227, 240, 240, 260, 260, 266, 266, 279, 279, 291, 291, 298, 298, 302, 302, 330, 330, 346, 346, 357, 357, 368, 368, 376, 376, 389, 389, 425, 425, 445, 445, 488, 488, 491, 491, 520, 520, 526, 526, 535, 535, 540, 540, 546, 546, 564, 564, 578, 578, 584, 584, 620, 620, 634, 634, 743, 743, 759, 759, 936, 936, 950, 950, 995, 995, 1001, 1001, 1039, 1039, 1050, 1050, 1055, 1055, 1078, 1078, 1090, 1090, 1098, 1098, 1117, 1117, 1140, 1140, 1158, 1158, 1163, 1163], "q = (0, 1/2, 0)": [51, 51, 68, 68, 80, 80, 93, 93, 101, 101, 106, 106, 111, 111, 120, 120, 128, 128, 130, 130, 135, 135, 137, 137, 149, 149, 160, 160, 162, 162, 165, 165, 174, 174, 178, 178, 185, 185, 194, 194, 199, 199, 214, 214, 221, 221, 238, 238, 249, 249, 263, 263, 276, 276, 288, 288, 293, 293, 299, 299, 339, 339, 349, 349, 360, 360, 362, 362, 378, 378, 388, 388, 439, 439, 442, 442, 486, 486, 495, 495, 510, 510, 526, 526, 539, 539, 548, 548, 552, 552, 561, 561, 578, 578, 584, 584, 621, 621, 625, 625, 746, 746, 759, 759, 927, 927, 971, 971, 992, 992, 1002, 1002, 1035, 1035, 1052, 1052, 1058, 1058, 1064, 1064, 1094, 1094, 1103, 1103, 1115, 1115, 1126, 1126, 1164, 1164, 1176, 1176], "q = (0, 1/2, 1/2)": [58, 58, 74, 74, 80, 80, 87, 87, 95, 95, 109, 109, 117, 117, 119, 119, 127, 127, 130, 130, 132, 132, 135, 135, 146, 146, 155, 155, 162, 162, 163, 163, 176, 176, 180, 180, 193, 193, 195, 195, 198, 198, 213, 213, 225, 225, 227, 227, 258, 258, 259, 259, 276, 276, 288, 288, 292, 292, 298, 298, 343, 343, 347, 347, 360, 360, 362, 362, 378, 378, 387, 387, 440, 440, 441, 441, 486, 486, 494, 494, 511, 511, 528, 528, 538, 538, 548, 548, 552, 552, 561, 561, 579, 579, 582, 582, 622, 622, 624, 624, 747, 747, 759, 759, 929, 929, 966, 966, 993, 993, 1002, 1002, 1038, 1038, 1055, 1055, 1055, 1055, 1063, 1063, 1096, 1096, 1096, 1096, 1118, 1118, 1126, 1126, 1167, 1167, 1172, 1172], "q = (1/2, 0, 0)": [74, 78, 80, 82, 89, 94, 95, 96, 98, 102, 103, 103, 114, 115, 116, 120, 122, 124, 125, 134, 136, 138, 145, 147, 149, 151, 152, 156, 160, 163, 167, 176, 180, 180, 183, 183, 192, 193, 194, 195, 205, 212, 214, 215, 219, 220, 224, 235, 242, 252, 257, 265, 268, 273, 285, 289, 299, 302, 303, 315, 328, 330, 344, 349, 356, 358, 368, 369, 375, 380, 386, 392, 436, 439, 440, 442, 484, 485, 485, 498, 511, 512, 518, 519, 531, 534, 536, 538, 551, 553, 558, 565, 581, 582, 586, 586, 619, 623, 626, 629, 746, 748, 749, 752, 927, 927, 930, 933, 995, 996, 997, 997, 1036, 1039, 1040, 1040, 1064, 1068, 1070, 1075, 1091, 1094, 1095, 1097, 1116, 1129, 1145, 1155, 1157, 1160, 1187, 1195], "q = (1/2, 0, 1/2)": [77, 77, 81, 81, 90, 90, 97, 97, 102, 102, 108, 108, 110, 110, 120, 120, 123, 123, 124, 124, 141, 141, 146, 146, 149, 149, 158, 158, 163, 163, 167, 167, 175, 175, 181, 181, 191, 191, 204, 204, 205, 205, 214, 214, 222, 222, 226, 226, 249, 249, 265, 265, 268, 268, 291, 291, 294, 294, 311, 311, 333, 333, 341, 341, 362, 362, 366, 366, 376, 376, 390, 390, 438, 438, 441, 441, 484, 484, 492, 492, 512, 512, 518, 518, 534, 534, 535, 535, 552, 552, 562, 562, 581, 581, 586, 586, 620, 620, 628, 628, 746, 746, 750, 750, 928, 928, 930, 930, 995, 995, 997, 997, 1038, 1038, 1040, 1040, 1066, 1066, 1073, 1073, 1092, 1092, 1098, 1098, 1119, 1119, 1155, 1155, 1156, 1156, 1191, 1191], "q = (1/2, 1/2, 0)": [82, 82, 89, 89, 93, 93, 99, 99, 103, 103, 106, 106, 116, 116, 120, 120, 126, 126, 129, 129, 141, 141, 145, 145, 154, 154, 157, 157, 166, 166, 170, 170, 178, 178, 185, 185, 188, 188, 196, 196, 205, 205, 210, 210, 216, 216, 224, 224, 250, 250, 258, 258, 272, 272, 284, 284, 292, 292, 307, 307, 341, 341, 346, 346, 358, 358, 363, 363, 377, 377, 385, 385, 441, 441, 445, 445, 483, 483, 494, 494, 515, 515, 516, 516, 533, 533, 540, 540, 552, 552, 571, 571, 581, 581, 585, 585, 618, 618, 618, 618, 748, 748, 751, 751, 929, 929, 936, 936, 994, 994, 997, 997, 1037, 1037, 1041, 1041, 1063, 1063, 1074, 1074, 1090, 1090, 1098, 1098, 1135, 1135, 1144, 1144, 1164, 1164, 1182, 1182], "q = (1/2, 1/2, 1/2)": [83, 83, 88, 88, 92, 92, 98, 98, 103, 103, 109, 109, 113, 113, 118, 118, 132, 132, 135, 135, 135, 135, 146, 146, 146, 146, 161, 161, 163, 163, 169, 169, 180, 180, 187, 187, 187, 187, 196, 196, 205, 205, 207, 207, 221, 221, 221, 221, 247, 247, 260, 260, 269, 269, 284, 284, 297, 297, 303, 303, 344, 344, 346, 346, 361, 361, 361, 361, 376, 376, 386, 386, 441, 441, 444, 444, 485, 485, 493, 493, 514, 514, 517, 517, 534, 534, 539, 539, 552, 552, 569, 569, 583, 583, 584, 584, 618, 618, 618, 618, 748, 748, 751, 751, 930, 930, 935, 935, 993, 993, 997, 997, 1037, 1037, 1041, 1041, 1066, 1066, 1071, 1071, 1090, 1090, 1098, 1098, 1136, 1136, 1143, 1143, 1164, 1164, 1181, 1181]}, "dispersion_cm-1": {"(ζ, 0, 0)": {"ζ = 0": [0, 0, 0, 57, 79, 89, 91, 94, 95, 103, 105, 106, 108, 109, 115, 118, 120, "…", 1140, 1157, 1160, 1160, 1193], "ζ = 1/4*": [47, 57, 61, 72, 81, 92, 97, 99, 102, 106, 107, 108, 112, 113, 113, "…", 1149, 1152, 1158, 1177, 1191], "ζ = 1/2": [74, 78, 80, 82, 89, 95, 95, 96, 98, 102, 103, 103, 114, 115, 116, "…", 1155, 1157, 1159, 1187, 1195]}, "(0, ζ, 0)": {"ζ = 0": [0, 0, 0, 57, 79, 89, 91, 94, 97, 105, 106, 108, 109, 109, 114, 118, 120, "…", 1139, 1153, 1160, 1162, 1182], "ζ = 1/4*": [27, 36, 55, 68, 78, 83, 85, 93, 100, 103, 106, 108, 113, 115, 116, "…", 1132, 1160, 1162, 1167, 1181], "ζ = 1/2": [51, 51, 68, 68, 80, 80, 93, 93, 101, 101, 106, 106, 111, 111, 120, 120, 128, 128, 130, 130, 135, 135, 137, 137, 149, 149, 160, 160, 162, 162, "…", 1103, 1103, 1115, 1115, 1126, 1126, 1164, 1164, 1176, 1176]}, "(0, 0, ζ)": {"ζ = 0": [0, 0, 0, 57, 79, 89, 91, 94, 95, 103, 105, 106, 108, 109, 116, 118, 120, "…", 1140, 1155, 1160, 1160, 1164], "ζ = 1/4*": [19, 22, 34, 51, 65, 88, 90, 97, 98, 101, 104, 108, 110, 112, 114, "…", 1140, 1156, 1159, 1162, 1163], "ζ = 1/2": [36, 36, 45, 45, 65, 65, 93, 93, 102, 102, 108, 108, 114, 114, 118, 118, 120, 120, 131, 131, 135, 135, 139, 139, 148, 148, 156, 156, 158, 158, "…", 1098, 1098, 1117, 1117, 1140, 1140, 1158, 1158, 1163, 1163]}}, "density_of_states": {"bin_width_cm-1": 100, "percent_of_modes": [6, 24, 14, 10, 6, 12, 3, 3, 0, 6, 9, 7]}, "mean_frequency_cm-1": 473, "mean_frequency_by_element_cm-1": {"Sr": 129, "Fe": 199, "P": 642, "O": 514}, "debye_temperature_of_the_mean_frequency_K": 908, "widest_gap_cm-1": 166, "branch_groups": [{"branches": 72, "range_cm-1": [0, 392], "kinetic_energy_percent": {"O": 56, "Sr": 17, "Fe": 16, "P": 11}}, {"branches": 4, "range_cm-1": [425, 446], "kinetic_energy_percent": {"O": 92}}, {"branches": 20, "range_cm-1": [483, 588], "kinetic_energy_percent": {"O": 78, "P": 21}}, {"branches": 4, "range_cm-1": [617, 636], "kinetic_energy_percent": {"O": 76, "P": 22}}, {"branches": 4, "range_cm-1": [739, 760], "kinetic_energy_percent": {"O": 55, "P": 45}}, {"branches": 4, "range_cm-1": [926, 979], "kinetic_energy_percent": {"O": 78, "P": 22}}, {"branches": 4, "range_cm-1": [992, 1006], "kinetic_energy_percent": {"O": 96}}, {"branches": 20, "range_cm-1": [1034, 1198], "kinetic_energy_percent": {"O": 62, "P": 38}}], "zero_point_energy_meV_per_atom": 88.1, "vibrational_free_energy_meV_per_atom": {"50 K": 88, "100 K": 86, "200 K": 78, "298 K": 62, "600 K": -16, "1000 K": -172}, "vibrational_entropy_J_per_K_mol_atoms": {"50 K": 1.2, "100 K": 4.7, "200 K": 11.9, "298 K": 17.8, "600 K": 31.4, "1000 K": 43.0}, "isochoric_heat_capacity_J_per_K_mol_atoms": {"50 K": 2.9, "100 K": 7.5, "200 K": 13.2, "298 K": 16.6, "600 K": 21.6, "1000 K": 23.6}, "isochoric_specific_heat_at_298_K_J_per_g_K": 0.577, "mean_on_site_force_constant_N_per_m": {"Sr": 103, "Fe": 168, "P": 1018, "O": 354}, "rms_displacement_along_one_axis_at_298_K_Å": {"Sr": 0.089, "Fe": 0.086, "P": 0.073, "O": 0.097}, "rms_displacement_along_one_axis_at_0_K_Å": {"Sr": 0.042, "Fe": 0.044, "P": 0.041, "O": 0.059}, "rms_displacement_by_axis_at_298_K_Å": {"Sr": {"a": 0.081, "b": 0.089, "c": 0.097}, "Fe": {"a": 0.085, "b": 0.08, "c": 0.097}, "P": {"a": 0.073, "b": 0.073, "c": 0.076}, "O": {"a": 0.097, "b": 0.096, "c": 0.101}}}, "structure": {"cell": {"a": 5.378, "b": 8.264, "c": 13.79, "beta": 112.6}, "sites": [["Sr", "4e", 0.0644, 0.161, 0.2782], ["Fe", "4e", 0.4262, 0.1498, 0.6055], ["P", "4e", 0.2056, 0.6995, 0.0188], ["P", "4e", 0.4129, 0.5366, 0.6644], ["O", "4e", 0.0615, 0.1687, 0.4703], ["O", "4e", 0.1985, 0.6839, 0.9078], ["O", "4e", 0.2819, 0.6197, 0.7318], ["O", "4e", 0.2857, 0.0602, 0.7943], ["O", "4e", 0.2865, 0.6144, 0.5489], ["O", "4e", 0.3266, 0.1397, 0.151], ["O", "4e", 0.4322, 0.5976, 0.0977]], "relaxed_in": "r²SCAN+U (U = 2.5 eV on Fe)", "starting_structure": "a measured one from the Crystallography Open Database"}, "ground_state": {"method": "r²SCAN+U", "program": "dft", "energy_above_hull_meV_per_atom": 0, "magnetic_order": "antiferromagnetic"}, "notes_on_the_results": {"notes": ["The zone's boundary is listed only where a wave doubles the cell. The softest mode there has 34% of its kinetic energy on Sr, 32% on O, 18% on P and 16% on Fe, and moves the atoms mostly along b. Sr moves furthest.", "The forces are those of its calculated antiferromagnetic order at 0 K."]}, "run_times": {"this_property": ["r²SCAN+U single point, 299 runs (spin-polarised): from 47 s (44 atoms, 32 k-points) to 4.2 min (88 atoms, 16 k-points) on 16 vCPUs, summing to 10 h.", "PBEsol+U single point, 3 runs (44 atoms, spin-polarised): from 30 s (24 k-points) to 65 s (72 k-points) on 16 vCPUs (AMD EPYC), summing to 2.2 min.", "PBEsol+U search for the lowest filling of the orbitals (44 atoms, 6 k-points, spin-polarised, light settings): 1.9 min on 4 vCPUs (AMD EPYC).", "PBEsol+U relaxation (44 atoms, 24 k-points, spin-polarised, 6 steps): 63 s on 16 vCPUs (AMD EPYC).", "PBEsol+U single point with band energies, 2 runs (44 atoms, 72 k-points, spin-polarised): 2.0 min (bands at 39 k-points) and 2.4 min (bands at 52 k-points) on 16 vCPUs (AMD EPYC).", "PBEsol+U DFPT permittivity and Born charges with their ground state (44 atoms, 24 k-points, further k-points of its own for the field's response, spin-polarised): 6.7 min on 16 vCPUs (AMD EPYC).", "phonopy, phonon spectrum and thermal properties from given force constants (44 atoms): 33 s on 4 vCPUs (Intel Xeon).", "phonopy, phonon density of states from given force constants (44 atoms): 4 s on 4 vCPUs (Intel Xeon).", "phonopy, phonon dispersion from given force constants (44 atoms): 3 s on 4 vCPUs (Intel Xeon).", "Together these used 169 vCPU-hours."]}}